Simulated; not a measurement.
{"formula": "TiNi6Al5", "space_group": "Immm", "property": "orbital make-up of the electronic states", "method": {"name": "r²SCAN, with Löwdin's projections of the states", "program": "our DFT code", "known_error": "In our tests on 61 crystals, our DFT code and VASP agreed within 0.05 eV on a centre and 1 point on a share nine times in ten, but another choice of orbitals often changes a share by 10 to 60% of itself, and typically moves a centre by 0.1 eV, or by 0.3 for an early metal's d and 0.7 for a metal's p."}, "notes": ["Our DFT code projects the states on free atoms' orbitals, made orthogonal by Löwdin's method, and our own script averages over energy, so counts and shares are approximate.", "A shell's centre is the mean energy of the middle 80% of its filled states, over all its element's atoms, and its marks are the means around their 10% and 90% points. Its count includes its share of the bonds, so a formally empty shell has one too.", "Energies are from the Fermi level, and states are counted down to −12 eV, or −17 for Ti 3d and Al 3p. A shell may have gaps between its marks, so its centre is a mean and needn't be a level. Weight in a distant band can pull a mark far out, and the centre too.", "Densities of states are of both spins, and are converged to about 5%, except beside narrow peaks and in dips. Those at the Fermi level are averaged over about 0.1 eV, so beside a steep edge they take in its tail.", "The rest of the states lies in shells that aren't named, such as most elements' outer s, or in no orbital, as between the atoms. Most metals' empty p shells aren't projected on, so their neighbours' counts and shares take in part of that weight."], "values": {"filled_shells": {"Ti 3d": {"electrons_per_atom": 2.9, "centre_eV": -2.78, "lower_mark_eV": -5.2, "upper_mark_eV": -0.4}, "Ni 3d": {"electrons_per_atom": 8.9, "centre_eV": -2.48, "lower_mark_eV": -4.0, "upper_mark_eV": -1.2}, "Al 3p": {"electrons_per_atom": 2.5, "centre_eV": -4.35, "lower_mark_eV": -8.1, "upper_mark_eV": -1.2}}, "states_at_the_fermi_level_per_eV_per_atom": 0.48, "mean_states_per_eV_per_atom_in_ranges_from_the_fermi_level": {"−1.5 to 0 eV": 0.52, "−0.3 to 0 eV": 0.52, "0 to 0.3 eV": 0.42, "0 to 1.5 eV": 0.45}, "shares_at_the_fermi_level_percent": {"Ni 3d": 49, "Al 3p": 21, "Ti 3d": 17, "the rest": 14}, "states_at_the_fermi_level_per_eV_per_atom_of_its_element": {"Ti 3d": 0.97, "Ni 3d": 0.47, "Al 3p": 0.24}}, "structure": {"cell": {"a": 4.073, "b": 5.791, "c": 12.236}, "sites": [["Ti", "2a", 0, 0, 0], ["Ni", "4h", 0, 0.2517, 0.5], ["Ni", "8l", 0, 0.2504, 0.1659], ["Al", "2d", 0.5, 0, 0.5], ["Al", "4i", 0, 0, 0.3331], ["Al", "4j", 0.5, 0, 0.1675]], "relaxed_in": "r²SCAN", "starting_structure": "a calculated one from the Alexandria database"}, "ground_state": {"method": "r²SCAN", "program": "our DFT code", "energy_above_hull_meV_per_atom": 24, "magnetic_order": "none"}, "notes_on_the_results": {"notes": ["Within 1.5 eV of the Fermi level the density of states, per eV and atom and averaged over about 0.1 eV, is highest (0.98) at −0.70 eV. It stays above half of that from −0.88 to −0.03 eV. Within 1.5 eV of the Fermi level it is lowest (0.25) at −1.10 eV."]}, "run_times": {"this_property": ["Our DFT code, r²SCAN single point with density of states (12 atoms, 9×9×9 k-mesh, 17×17×17 k-mesh for the density of states): 43 s on 16 vCPUs (AMD EPYC)."]}}